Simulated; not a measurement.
{"formula": "CrTeSe", "space_group": "P3m1", "property": "magnetocrystalline anisotropy and orbital moments", "method": {"name": "r²SCAN with spin–orbit coupling, in the projected form, by second variation, summed by tetrahedra", "program": "dft", "known_error": "On 20 ferromagnetic metals in our tests, given their measured structures and orders, it had the measured easy direction for 16 and the anisotropy constant within a factor of two for 10, but another order can reverse its sign. r²SCAN has no unique form for spins that can tilt. On 60 random magnets with small cells, in the DFT code but with smearing, older PAW data and coarser k-meshes, the spin–orbit part in its multicollinear form, which we trust less, differed from the projected form's by a median of 21%, and had the other sign for 6. In the projected form, second variation came within 10% of self-consistent runs for 56 of the 58 of those that had both."}, "notes": ["The anisotropy is for 0 K, and includes the dipolar energy. We haven't tested the orbital moments against measurements.", "The remaining notes are on the crystal's structure and ground state.", "Without a U, r²SCAN+rVV10 can turn an insulating sulfide or selenide with moments into a metal, as r²SCAN did GaV₄S₈ in our tests, though most such metals had no gap in HSE06 either.", "r²SCAN+rVV10 can give a metal moments that are too large, or that the real one lacks, and can choose the wrong order.", "r²SCAN's large moments on Cr made several metals' volumes over 5% too large in our tests."], "caution": "Some of these results are doubtful; see the notes after them.", "structure": {"cell": {"a": 3.62, "c": 6.16}, "sites": [["Cr", "1a", 0, 0, 0], ["Te", "1b", "1/3", "2/3", 0.2867], ["Se", "1c", "2/3", "1/3", 0.7874]], "relaxed_in": "r²SCAN+rVV10", "starting_structure": "a calculated one, made by putting other elements into a structure from the Materials Project or the Crystallography Open Database and relaxing it with the learned potential PET-OMat"}, "values": {"anisotropy_constant_MJ_per_m3": -0.17, "anisotropy_energy_meV_per_magnetic_atom": -0.073, "easy_plane_at_right_angles_to": "c", "direction_is_clear_of_the_k_point_error": false, "spin_magnetisation_T": 0.42, "orbital_moments_μB": {"spins along c": {"Cr": -0.004, "Te": 0.01, "Se": 0.005}, "spins along a": {"Cr": 0.011, "Te": 0.013, "Se": 0.005}}}, "ground_state": {"method": "r²SCAN+rVV10", "program": "dft", "energy_above_hull_meV_per_atom": 75, "magnetic_order": "ferromagnetic"}, "notes_on_the_results": {"notes": ["Spin–orbit coupling is added to the collinear state by second variation. In r²SCAN the spin moments within atomic spheres are Cr 2.76, Te −0.18, Se −0.18 μB.", "The spins come out lying in the plane at right angles to c. Along c they cost 0.073 meV per magnetic atom more, so K = −0.167 MJ/m³, to within about 0.194 from the k-points and how they are summed. K is too near its error, so which direction is easier isn't settled.", "In meV per magnetic atom, the energy along a less that along c is made of +0.014 from spin–orbit coupling in second variation with smearing, −0.045 from removing the smearing and −0.042 from the dipolar fields between the atoms (without a sample's shape). Half the change in each element's spin–orbit energy is Cr +0.048, Te +0.090, Se −0.018. That splits what two elements cause together equally between them, and would add up to the first part if second order were exact. Here the shares add up to +0.119, which is far from it, so they are at best a rough guide to which element causes the anisotropy.", "Orbital moments are means over a site's atoms, projected on orthogonalised (Löwdin) atomic orbitals, in second variation, and positive where parallel to the atom's spin.", "The anisotropy field 2|K|/M would be 1.00 T, but no field, magnetic hardness or energy product is given as a value, since K's sign isn't settled.", "The elements' parts add up to far more than the first part, as second order isn't enough, so second variation may be far off a self-consistent result.", "The dipolar part is summed over the spin density of the run without spin–orbit coupling. It leaves out each atom's field on itself, taking an atom to be all the points that lie nearest to it.", "In its projected form, r²SCAN sees the spin density only along the direction that is being tested, so a tilt of the spins away from that direction has no exchange field.", "By the DFT code's own check, second variation's spin–orbit part may be off even in sign, through terms of higher order in the coupling or too coarse a k-mesh.", "The finest k-mesh has 16,200 points. The directions' energies are summed on it by tetrahedra, which have no smearing but converge more slowly with the k-mesh. The density, the spin and orbital moments and the elements' shares have a Gaussian smearing of 0.1 eV. The PAW data and the cutoff, of 528 eV, are the defaults of the DFT code."]}, "run_times": {"this_property": ["r²SCAN single point (3 atoms, 600 k-points, spin-polarised): 14 s on 4 vCPUs (Intel Xeon).", "NumPy and SciPy, dipolar sum over the spin density: 1 s on 4 vCPUs (Intel Xeon).", "r²SCAN single point with force-theorem magnetic anisotropy, continued from the converged state, 2 runs (3 atoms, 600 k-points, spin-polarised): 93 s (4,800-point k-mesh for the non-self-consistent bands) and 3.3 min (16,200-point k-mesh for the non-self-consistent bands) on 4 vCPUs (Intel Xeon).", "Together these used 21 vCPU-minutes."]}}